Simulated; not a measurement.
{"material": "amorphous SiO₂/largely crystalline HfO₂ with an oxide layer of 75% Ga and 25% Be", "family": "dipole layers between amorphous silica and largely crystalline hafnia", "design": {"dopant": "Be", "codopant": "Ga", "share": 75}, "added_cations_1e14_per_cm2": {"Be": 1.81, "Ga": 5.44}, "method": "Learned potentials made this structure. NEP89 quenched the two films, and PET-MAD relaxed them, and then, with every mass set to 25 u, melted the middle of the stack at 5000 K, held it at 3200 K for 4.5 ps, cooled it to 1400 K in 9 ps and then to 100 K, and relaxed it. r²SCAN at 500 eV (PAW, Γ point, dipole correction) then relaxed it for up to 12 steps, towards 0.12 eV/Å. Atoms tagged 0 stayed where the potentials put them, and those tagged 2 moved as one body. The undoped stacks' and crystalline oxides' values were calculated beforehand in the DFT code, with the same PAW files. A threshold shift is the vacuum step of a blank, which is the same stack with a layer of HfO₂, less this stack's.", "check_against_measurements": "This method missed its check: for six elements, differences between mean shifts were 0.32 V off, where 0.25 was allowed and predicting no change gives 0.44. That supports a large change's direction, and not its size. The other quantities are unchecked. No measured shift was compared for Be. No measured shift was compared for Ga.", "limits": "There is no silicon channel, gate metal or fixed charge, and the layer was put at the interface by hand. The potentials have no explicit long-range electrostatics. PET-MAD's energies favour large dipoles more than r²SCAN's do, so it probably exaggerates differences between layers. The slab's free faces can set its gap. The melt's height is fixed by an assumed volume for each oxide, which the added thickness mostly repeats.", "note": "This is one small glass. Its step scatters from glass to glass by 0.6 to 1.2 V, depending on the layer, so only the mean of many is a prediction. A state's shares are as the DFT code divides it among the atoms, and another division would give other shares.", "zero_of_the_shifts": "The blank only adds HfO₂ to HfO₂, which should shift nothing, yet its vacuum step lies 0.26 ± 0.05 V from that of the stack with no layer, for an unknown cause. So the zero of these shifts is unsure by about that much, and those from the blank were mostly more negative than the measured ones.", "threshold_shift_of_all_cells_V": {"mean": 0.163, "standard_error": 0.08, "cells": 128, "mean_from_the_stack_with_no_layer": 0.428}, "r2SCAN": {"vacuum_step_hafnia_less_silica_eV": -1.924, "slab_gap_eV": 1.936, "highest_filled_state_shares": {"O": 0.93, "Si": 0.07, "Hf": 0.0, "Be": 0.0, "Ga": 0.0}, "lowest_empty_state_shares": {"O": 0.42, "Si": 0.01, "Hf": 0.49, "Be": 0.01, "Ga": 0.07}, "threshold_shift_V": 0.305, "largest_force_left_eV_per_angstrom": 0.103, "dopants": {"Be": {"effective_coordination_number": 3.71, "oxygen_bond_angstrom": 1.625, "share_of_its_oxygens_on_Si": 0.29, "share_of_its_oxygens_on_Hf": 0.86}, "Ga": {"effective_coordination_number": 3.98, "oxygen_bond_angstrom": 1.864, "share_of_its_oxygens_on_Si": 0.43, "share_of_its_oxygens_on_Hf": 0.61}}, "Si_O_Si_bridges": 42, "oxygens_on_one_Si": 12, "O_O_bonds": 0}, "structure_from_the_learned_potentials": {"cell_angstrom": [10.5, 10.5, 29.0], "elements": "O O O O O O Si Si O Si Si O Si Si O O O Si O O O O O Si O Si O O O O O O Si O O Si Si Si O Si O O O O Si O O O Si O O Si Si Si O Si O O O Si O Si O O O Si O O O Si O O O Hf O Hf O O Hf O O O O O Hf Hf O O O O O O Hf O Hf O O O O Hf O O O O O O Hf Hf Hf Hf O O Hf O O O Hf Hf O O O Hf O O O Hf Hf Hf O Hf O O O Hf Hf O O Hf O O O O O Hf Be O O O Be O Ga Ga O Ga Ga O O O Ga O O O Ga", "tags": "0100101101011100000011111000011001011101100101010000111000100011111111112112211222121222121121121111222111121211222221222121222221211211121121111111111111111111111", "positions_angstrom": [[6.141, 8.973, 7.664], [4.771, 5.663, 13.947], [9.391, 1.949, 9.424], [10.166, 5.298, 6.618], [1.064, 8.05, 10.357], [6.963, 2.756, 8.776], [8.35, 3.202, 9.546], [1.442, 8.741, 11.769], [1.742, 6.793, 5.846], [4.296, 8.592, 10.792], [8.683, 5.002, 7.224], [8.423, 0.698, 11.397], [7.252, 1.835, 11.663], [0.555, 0.518, 13.681], [5.403, 3.307, 6.818], [3.148, 7.397, 8.023], [1.824, 9.548, 8.347], [3.17, 6.574, 6.618], [3.683, 3.306, 8.796], [4.172, 9.455, 9.413], [3.052, 8.944, 11.78], [7.138, 1.644, 13.276], [8.45, 8.319, 11.27], [3.89, 4.805, 12.882], [6.618, 6.351, 10.756], [0.199, 6.823, 6.368], [8.494, 9.266, 6.94], [4.538, 7.1, 5.89], [6.724, 8.22, 5.368], [3.562, 3.282, 13.452], [0.924, 7.708, 12.87], [7.877, 6.436, 7.002], [0.592, 8.653, 8.934], [2.48, 5.581, 12.781], [10.077, 9.801, 9.417], [9.007, 0.4, 9.898], [9.3, 5.799, 14.818], [7.398, 7.94, 14.464], [7.638, 0.006, 9.178], [7.048, 7.744, 11.573], [6.439, 7.22, 15.688], [3.407, 5.007, 6.87], [8.854, 4.558, 8.797], [0.073, 5.449, 13.856], [5.357, 8.448, 6.307], [6.816, 7.226, 13.156], [4.016, 9.436, 6.649], [1.438, 1.932, 13.532], [8.147, 7.855, 6.158], [7.968, 3.675, 6.538], [6.979, 1.038, 6.831], [7.304, 10.127, 7.652], [2.962, 1.86, 12.786], [5.194, 5.838, 10.262], [7.402, 9.537, 14.239], [4.506, 4.257, 7.785], [0.11, 7.644, 7.77], [5.345, 5.358, 8.698], [5.753, 8.792, 11.412], [3.329, 9.028, 8.097], [9.567, 7.525, 5.39], [6.842, 2.643, 7.166], [7.901, 3.258, 11.117], [9.518, 0.668, 14.134], [0.802, 10.166, 12.331], [7.878, 0.587, 14.244], [4.101, 6.996, 10.475], [1.337, 10.433, 15.052], [4.592, 4.613, 11.346], [1.361, 6.385, 13.622], [9.894, 5.666, 16.339], [2.925, 2.009, 11.218], [10.336, 3.528, 23.63], [2.296, 3.041, 15.656], [7.487, 9.366, 17.235], [10.334, 10.218, 22.104], [5.085, 9.1, 21.817], [6.68, 5.411, 19.992], [4.956, 6.522, 19.485], [5.084, 6.378, 21.618], [5.085, 3.848, 21.808], [6.833, 3.528, 23.627], [3.471, 2.49, 19.95], [8.584, 9.103, 21.811], [5.25, 1.251, 19.502], [6.834, 4.966, 22.098], [10.337, 6.334, 23.569], [10.332, 1.084, 23.581], [9.404, 0.418, 17.499], [1.584, 9.098, 21.812], [0.004, 5.062, 20.03], [3.795, 1.627, 15.825], [1.584, 7.626, 23.201], [3.446, 10.461, 19.932], [5.732, 2.128, 16.58], [8.586, 3.853, 21.815], [7.824, 7.259, 18.319], [1.281, 5.503, 17.887], [4.403, 5.555, 17.75], [3.601, 9.232, 18.188], [5.092, 1.127, 21.62], [8.585, 6.38, 21.615], [3.332, 8.774, 23.632], [6.936, 0.15, 20.061], [3.334, 7.807, 19.775], [10.398, 8.573, 16.865], [8.735, 1.322, 19.464], [1.585, 2.379, 23.206], [8.609, 5.816, 19.464], [5.084, 7.627, 23.204], [3.305, 5.218, 19.956], [8.677, 4.181, 18.357], [10.337, 4.964, 22.098], [3.335, 6.331, 23.573], [1.589, 6.375, 21.615], [10.333, 8.775, 23.628], [3.334, 10.212, 22.103], [3.729, 6.671, 16.17], [6.834, 6.334, 23.572], [6.835, 8.776, 23.63], [8.586, 1.133, 21.62], [1.909, 1.447, 19.46], [1.586, 3.846, 21.811], [5.264, 7.958, 18.051], [3.336, 3.525, 23.628], [3.336, 4.964, 22.098], [8.584, 7.63, 23.2], [5.086, 2.38, 23.202], [3.337, 1.083, 23.573], [9.127, 8.871, 18.407], [1.581, 1.126, 21.623], [5.856, 3.818, 15.752], [3.665, 0.546, 13.383], [6.835, 10.218, 22.105], [0.058, 3.896, 17.814], [9.897, 10.212, 19.878], [7.234, 1.561, 18.086], [8.585, 2.38, 23.207], [10.251, 7.451, 19.322], [0.038, 2.319, 19.242], [6.839, 1.086, 23.58], [2.235, 3.0, 17.81], [4.865, 0.308, 17.811], [1.589, 6.606, 19.542], [6.711, 8.006, 17.313], [8.06, 4.88, 14.448], [5.242, 2.977, 18.34], [0.378, 2.927, 16.099], [7.81, 0.38, 17.035], [1.882, 6.957, 15.085], [0.765, 6.926, 16.638], [4.37, 2.621, 10.315], [2.396, 7.584, 17.521], [3.663, 3.921, 18.613], [3.402, 10.425, 15.053], [3.832, 8.938, 15.948], [8.907, 7.393, 14.73], [1.883, 0.062, 17.894], [6.363, 5.276, 14.827], [7.347, 1.093, 15.696], [2.951, 4.818, 15.763], [5.757, 1.748, 11.062], [0.498, 10.335, 16.713]]}, "structure_after_r2SCAN": {"cell_angstrom": [10.5, 10.5, 29.0], "elements": "O O O O O O Si Si O Si Si O Si Si O O O Si O O O O O Si O Si O O O O O O Si O O Si Si Si O Si O O O O Si O O O Si O O Si Si Si O Si O O O Si O Si O O O Si O O O Si O O O Hf O Hf O O Hf O O O O O Hf Hf O O O O O O Hf O Hf O O O O Hf O O O O O O Hf Hf Hf Hf O O Hf O O O Hf Hf O O O Hf O O O Hf Hf Hf O Hf O O O Hf Hf O O Hf O O O O O Hf Be O O O Be O Ga Ga O Ga Ga O O O Ga O O O Ga", "tags": "0100101101011100000011111000011001011101100101010000111000100011111111112112211222121222121121121111222111121211222221222121222221211211121121111111111111111111111", "positions_angstrom": [[6.141, 8.973, 7.664], [5.012, 5.562, 13.964], [9.391, 1.949, 9.424], [10.166, 5.298, 6.618], [1.12, 8.054, 10.344], [6.963, 2.756, 8.776], [8.358, 3.2, 9.551], [1.558, 8.71, 11.752], [1.742, 6.793, 5.846], [4.39, 8.573, 10.77], [8.683, 5.002, 7.224], [8.47, 0.679, 11.406], [7.314, 1.815, 11.702], [0.768, 0.477, 13.682], [5.403, 3.307, 6.818], [3.148, 7.397, 8.023], [1.824, 9.548, 8.347], [3.17, 6.574, 6.618], [3.683, 3.306, 8.796], [4.172, 9.455, 9.413], [3.163, 8.916, 11.775], [7.276, 1.595, 13.323], [8.565, 8.326, 11.203], [4.12, 4.741, 12.875], [6.727, 6.352, 10.697], [0.199, 6.823, 6.368], [8.494, 9.266, 6.94], [4.538, 7.1, 5.89], [6.724, 8.22, 5.368], [3.797, 3.213, 13.435], [1.123, 7.654, 12.866], [7.877, 6.436, 7.002], [0.592, 8.653, 8.934], [2.725, 5.529, 12.753], [10.077, 9.801, 9.417], [9.014, 0.39, 9.897], [9.558, 5.718, 14.782], [7.629, 7.859, 14.404], [7.638, 0.006, 9.178], [7.181, 7.739, 11.512], [6.698, 7.112, 15.649], [3.407, 5.007, 6.87], [8.854, 4.558, 8.797], [0.327, 5.38, 13.817], [5.357, 8.448, 6.307], [6.989, 7.2, 13.098], [4.016, 9.436, 6.649], [1.677, 1.87, 13.548], [8.147, 7.855, 6.158], [7.968, 3.675, 6.538], [6.979, 1.038, 6.831], [7.304, 10.127, 7.652], [3.18, 1.794, 12.768], [5.292, 5.832, 10.258], [7.659, 9.466, 14.22], [4.506, 4.257, 7.785], [0.11, 7.644, 7.77], [5.345, 5.358, 8.698], [5.859, 8.768, 11.37], [3.329, 9.028, 8.097], [9.567, 7.525, 5.39], [6.842, 2.643, 7.166], [7.93, 3.247, 11.13], [9.733, 0.665, 14.123], [0.94, 10.133, 12.323], [8.099, 0.527, 14.224], [4.19, 6.976, 10.471], [1.573, 10.348, 15.02], [4.769, 4.58, 11.33], [1.604, 6.33, 13.586], [10.161, 5.584, 16.299], [3.042, 1.969, 11.209], [10.649, 3.364, 23.608], [2.585, 2.927, 15.632], [7.8, 9.233, 17.203], [10.647, 10.054, 22.083], [5.398, 8.936, 21.796], [6.995, 5.252, 19.976], [5.273, 6.38, 19.446], [5.397, 6.214, 21.596], [5.398, 3.684, 21.786], [7.145, 3.365, 23.606], [3.782, 2.335, 19.936], [8.897, 8.94, 21.79], [5.569, 1.099, 19.474], [7.147, 4.803, 22.076], [10.65, 6.17, 23.548], [10.645, 0.921, 23.56], [9.699, 0.289, 17.489], [1.896, 8.934, 21.791], [0.307, 4.906, 20.01], [4.094, 1.523, 15.8], [1.896, 7.462, 23.18], [3.755, 10.307, 19.908], [6.031, 2.023, 16.568], [8.898, 3.689, 21.794], [8.111, 7.122, 18.307], [1.55, 5.357, 17.866], [4.704, 5.414, 17.724], [3.901, 9.094, 18.15], [5.405, 0.963, 21.599], [8.897, 6.217, 21.594], [3.644, 8.61, 23.61], [7.248, -0.023, 20.045], [3.65, 7.65, 19.743], [10.722, 8.438, 16.856], [9.049, 1.168, 19.448], [1.897, 2.215, 23.185], [8.908, 5.666, 19.43], [5.397, 7.464, 23.183], [3.62, 5.066, 19.934], [8.98, 4.035, 18.329], [10.65, 4.801, 22.077], [3.648, 6.168, 23.552], [1.902, 6.212, 21.594], [10.646, 8.612, 23.607], [3.647, 10.049, 22.082], [4.04, 6.528, 16.125], [7.147, 6.171, 23.551], [7.148, 8.613, 23.609], [8.898, 0.969, 21.599], [2.225, 1.295, 19.441], [1.899, 3.682, 21.79], [5.568, 7.824, 18.012], [3.649, 3.362, 23.607], [3.648, 4.8, 22.077], [8.896, 7.467, 23.178], [5.399, 2.217, 23.181], [3.65, 0.92, 23.551], [9.434, 8.717, 18.383], [1.893, 0.962, 21.602], [6.125, 3.715, 15.735], [3.886, 0.479, 13.354], [7.148, 10.055, 22.084], [0.36, 3.739, 17.806], [10.216, 10.055, 19.857], [7.53, 1.421, 18.102], [8.898, 2.216, 23.185], [10.558, 7.305, 19.308], [0.351, 2.164, 19.233], [7.152, 0.922, 23.559], [2.541, 2.86, 17.789], [5.166, 0.174, 17.787], [1.896, 6.453, 19.512], [7.012, 7.884, 17.283], [8.324, 4.787, 14.408], [5.554, 2.844, 18.334], [0.673, 2.802, 16.082], [8.105, 0.254, 17.031], [2.174, 6.863, 15.04], [1.079, 6.785, 16.605], [4.456, 2.587, 10.267], [2.712, 7.413, 17.495], [3.97, 3.776, 18.592], [3.657, 10.33, 15.022], [4.084, 8.844, 15.926], [9.135, 7.303, 14.66], [2.181, -0.076, 17.862], [6.634, 5.168, 14.807], [7.627, 0.991, 15.711], [3.207, 4.713, 15.764], [5.805, 1.739, 11.134], [0.784, 10.21, 16.69]]}, "run_times": ["melt and quench of 2 cells with the learned potential PET-MAD, 64 runs (163 atoms): 2,956 to 6,486 s each on 4 vCPUs (AMD EPYC).", "r²SCAN relaxation, 128 runs (163 atoms): 114 to 1,093 s each on 16 vCPUs (AMD EPYC, Intel Xeon).", "HSE06 single point, 4 runs (163 atoms): 380 to 1,127 s each on 16 vCPUs (AMD EPYC, Intel Xeon)."]}